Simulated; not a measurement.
{"fragment": "POF3", "formula": "POF3", "face": "Rh(111)", "about": "Part of a network of reactions for the thermal atomic layer deposition of Rh on itself. The slab was cut from the crystal at rev-vdW-DF2's lattice (a = 3.811 Å), and is 6.6 Å thick, with its lowest 50% of atoms held. In rev-vdW-DF2's tests of this slab with Cl, CO and an adatom, a finer k-mesh than the energies' moved an energy of adsorption by up to 0.01 eV (0.6%), a wider cell (where the site was the same) by 0.04 eV (2.1%), and more held layers by 0.06 eV (3.0%), where the percentages are of those energies' mean size. The clean slab has no moment in rev-vdW-DF2, but r²SCAN+rVV10 has a magnetic state that is 3 meV an atom lower, which isn't used.", "method": "Plane-wave PAW DFT. rev-vdW-DF2 made the structures and vibrations, from starts that learned potentials proposed, and r²SCAN+rVV10, optB88-vdW and RPBE are single points on those structures. optB88-vdW is close kin to rev-vdW-DF2, so their agreement shows little, and RPBE has no dispersion, so it binds large fragments too weakly. A star marks what is adsorbed. Each fragment is alone in its cell on a clean face, where a film that grows is crowded and rough. Energies are electronic, with no zero-point energy unless they say so. The slab is Rh64, with its lowest 32 atoms held, in a cell of 1.01 nm² by 25 Å, with a dipole correction. Its k-mesh is 2×2 shifted for structures and 3×3 shifted for energies, which are extrapolated from a Gaussian smearing of 0.2 eV. Each energy had a search for lower electronic states. rev-vdW-DF2's also tested for a magnet, and the other methods have spin only where it found one. Free molecules and solids were relaxed in rev-vdW-DF2 too, in cells and meshes of their own, and each method has one cutoff for them and the slab. Atoms count as bonded within 1.22 times the sum of their covalent radii plus 0.1 Å, and hollows of different stacking aren't told apart. Wavenumbers are with the slab held still, so by the reduced mass the stretch of a bond to one of its atoms is too low, by up to about half where that atom is much the lighter.", "search": "The learned potential PET-MAD relaxed 112 starts, which were made by docking it at random sites. It then tried 96 changes to the lowest. Another learned potential relaxed 144 more starts. DFT relaxed 5 of the proposed structures.", "known_errors": ["Against 9 binding energies of H, O and small molecules on Ru, Rh and Ir, derived from measurements, the mean absolute error was 0.33 eV (29% of the mean size) in rev-vdW-DF2, 0.49 (43%) in r²SCAN+rVV10, 0.33 (29%) in optB88-vdW and 0.29 (25%) in RPBE. In rev-vdW-DF2, all of them were too strong. RPBE's error is mostly that of NH₃ and two alkanes, which it binds too weakly or not at all. In rev-vdW-DF2, 7 differences between them of over 0.2 eV (0.61 on average) were 25% off, and 100% had the right sign. So rev-vdW-DF2 missed our pass mark (0.2 eV and 25%, with differences under 50% off and 85% right in sign). Trends between faces are barely tested. No measured case had a halogen, a precursor or a large ligand, or was on Mo or a compound.", "A random 75 early fragments were searched again, about three times as hard and from another seed. In rev-vdW-DF2 that found a state over 0.1 eV lower (3% of a mean formation energy) in 6 of them, by at most 0.8 eV. The larger ones among them had had about 50 to 65 starts on PET-MAD, where later ones have 112."], "first_starts_that_became_something_else_on_PET-MAD": {"PF2O* + F*": 50}, "adsorption_energy_eV": {"reaction": "POF3(g) → POF3*", "rev-vdW-DF2": -0.49, "r²SCAN+rVV10": -0.7, "optB88-vdW": -0.52, "RPBE": 0.48, "range": "1.18 eV, 216% of their mean size (0.21 eV without RPBE)", "signs": "differ, but only by RPBE's"}, "formation_energy_eV": {"reaction": "H2O(g) + PH3(g) + 3 HF(g) → POF3* + 4 H2(g)", "rev-vdW-DF2": -2.23, "r²SCAN+rVV10": -2.74, "optB88-vdW": -2.43, "RPBE": -0.75, "range": "1.99 eV, 98% of their mean size (0.51 eV without RPBE)", "signs": "agree"}, "desorption": {"about": "Whole, by detailed balance with an ideal gas, assuming that every collision sticks with no barrier, on 15 sites a nm². It may react sooner. The adsorbate's atoms vibrate harmonically on a rigid slab, with imaginary modes and those under 50 cm⁻¹ raised to that, which understates the entropy of what is loosely bound.", "°C": [200, 300, 400], "rev-vdW-DF2_zero_point_change_on_adsorbing_eV": -0.02, "free_energy_of_adsorption_at_10_Pa_eV": {"rev-vdW-DF2": [0.76, 1.01, 1.26], "r²SCAN+rVV10": [0.55, 0.8, 1.05], "optB88-vdW": [0.73, 0.98, 1.23]}, "log10_rate_constant_per_s": {"rev-vdW-DF2": [12.0, 12.8, 13.3], "r²SCAN+rVV10": [9.8, 10.9, 11.7], "optB88-vdW": [11.7, 12.5, 13.1], "range": [2.2, 1.9, 1.6]}, "unbound_at_this_structure_or_too_weakly_bound_for_a_rate_in": ["RPBE"]}, "in_rev-vdW-DF2": {"bonded": "O to 2 Rh; P to 1 Rh", "bonds_to_the_slab_Å": {"O1–Rh(s)": [2.09, 2.09], "P2–Rh(s)": [2.27]}, "own_bonds_Å": {"O1–P2": 1.76, "P2–F3": 1.58, "P2–F4": 1.65, "P2–F5": 1.58}, "bader_charge_e": -0.61, "bader_charges_e": {"O1": -1.04, "P2": 2.79, "F3": -0.79, "F4": -0.79, "F5": -0.79}, "work_function_eV": {"clean": 5.43, "with_it": 6.06}, "d_band_centre_of_the_bonded_atoms_when_clean_eV": -1.77, "largest_move_of_a_slab_atom_Å": 0.08, "wavenumbers_cm-1": "41 81 84 159 184 186 296 388 417 442 498 557 645 796 838", "poses_and_their_eV_above_it_on_the_structures_mesh": [["O to 2 Rh; P to 1 Rh", 0.0], ["O to 1 Rh", 0.15]], "structure_Å": "O1 0.00 0.00 1.65; P2 1.43 0.84 2.24; F3 0.50 1.76 3.13; F4 2.77 1.63 2.81; F5 1.77 -0.41 3.15; Rh(s) 0.56 -1.23 0.06; Rh(s) -0.79 1.09 0.06; Rh(s) 1.97 1.13 0.06"}, "doubts": ["Some of these results are doubtful; see the notes after them."], "notes_on_the_results": {"doubts": ["In DFT 1 of its 5 starts didn't stay whole, and the lowest of those became PF2O* + F*, so this minimum may be a high and short-lived one, whose energy is no guide to how strongly the face binds it."]}, "run_times": ["a search for a fragment's poses with the learned potential PET-MAD (69 atoms): 810 s on 16 vCPUs (AMD EPYC).", "relaxations with a learned potential, and not DFT (69 atoms): 7 s on one shared H100.", "rev-vdW-DF2 relaxation of a slab, 6 runs (64 to 69 atoms): 27 to 269 s each on 16 vCPUs (AMD EPYC).", "rev-vdW-DF2 single point on a slab, with a search for lower electronic states, 3 runs (64 to 69 atoms): 18 to 482 s each on 16 vCPUs (AMD EPYC).", "r²SCAN+rVV10 single point on a slab, with a search for lower electronic states, 2 runs (64 to 69 atoms): 101 to 243 s each on 16 vCPUs (AMD EPYC).", "optB88-vdW single point on a slab, with a search for lower electronic states, 2 runs (64 to 69 atoms): 40 to 61 s each on 16 vCPUs (AMD EPYC).", "RPBE single point on a slab, with a search for lower electronic states, 2 runs (64 to 69 atoms): 29 to 58 s each on 16 vCPUs (AMD EPYC).", "rev-vdW-DF2 force constants of an adsorbate by finite differences in the DFT code (69 atoms): 621 s on 16 vCPUs (AMD EPYC)."]}